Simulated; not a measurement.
{"formula": "TlCr2SnO8", "space_group": "C2/m", "property": "relaxed structure and formation energy", "method": {"name": "r²SCAN+U (U = 1 eV on Cr)", "program": "our DFT code", "known_error": "On oxides and halides with a U in our tests, it missed measured formation enthalpies by 0.03 eV per atom and volumes by 1% on average. Its competing phases and elements may have used any of our builds. Put on one zero, their energies agreed within 0.13 meV per atom in nine of ten, but about one magnetic run in fifty ended in another state."}, "notes": ["A learned potential took the relaxation's first steps, and DFT finished it. No distortion of lower symmetry was looked for, except any that an order of spins or orbitals brings, so the crystal may be unstable against one.", "The values with spin–orbit coupling rest on a further run, with no atom moved and the spins started along c. All the others leave it out. In our tests on six compounds, our DFT code and VASP differed by 0.01 eV per atom on average in the coupling's effect on the formation energy.", "The hull is built from a list of measured and predicted phases of these elements, in the same method. Most of those were relaxed by a learned potential and then loosely by DFT, which in a few left the potential's cell as it was.", "The energies of the metals with a U, and of O₂, F₂ and Cl₂, each have a shift that is fitted to measured formation enthalpies.", "The states at the Fermi level are averaged over about 0.1 eV.", "A label such as O1 counts that element's sites, in the structure's order.", "The formation energy is relative to hcp Tl, Cr's fitted energy, grey Sn and O₂'s fitted energy.", "Our list of phases has no other structure of this formula, so none was compared.", "r²SCAN+U can choose the wrong magnetic order, or give one to a crystal that really has none."], "caution": "Some of these results are doubtful; see the notes after them.", "structure": {"cell": {"a": 8.661, "b": 5.626, "c": 7.966, "beta": 96.22}, "sites": [["Tl", "2a", 0, 0, 0], ["Cr", "4i", 0.3814, 0, 0.7073], ["Sn", "2c", 0, 0, 0.5], ["O", "4i", 0.236, 0, 0.5498], ["O", "4i", 0.3164, 0, 0.8873], ["O", "8j", 0.0112, 0.2513, 0.3136]], "relaxed_in": "r²SCAN+U (U = 1 eV on Cr)", "before_relaxation": {"source": "a calculated one from the Alexandria database", "space_group": "C2/m", "cell": {"a": 8.94, "b": 5.698, "c": 8.121, "beta": 94.51}, "sites": [["Tl", "2a", 0, 0, 0], ["Cr", "4i", 0.3731, 0, 0.7066], ["Sn", "2c", 0, 0, 0.5], ["O", "4i", 0.2306, 0, 0.5542], ["O", "4i", 0.3081, 0, 0.888], ["O", "8j", 0.0202, 0.2506, 0.3154]]}}, "values": {"formation_energy_eV_per_atom": -1.646, "energy_above_hull_meV_per_atom": 91, "band_gap_eV": 0.0, "states_at_fermi_level_per_eV_per_atom": 0.23, "unenhanced_sommerfeld_coefficient_mJ_per_K2_per_mol_of_atoms": 0.55, "density_g_per_cm3": 4.78, "volume_Å3_per_atom": 16.08, "magnetic_order": "ferromagnetic", "kind_of_order_is_decided_in_this_method": false, "net_moment_μB_per_formula_unit": 1.0, "formation_energy_with_spin_orbit_eV_per_atom": -1.627, "band_gap_with_spin_orbit_eV": 0.0, "states_at_fermi_level_with_spin_orbit_per_eV_per_atom": 0.23, "dimensions_of_bonding": 3, "is_polar": false, "nearest_neighbours_Å": {"Cr–O": 1.6, "Sn–O": 2.04, "Tl–O": 2.86}, "neighbours": {"Tl": "10 O (4 at 2.86, 2 at 2.97 and 4 at 3.31 Å)", "Cr": "4 O (1 at 1.60, 1 at 1.68 and 2 at 1.70 Å) [CrO₄ tetrahedron]", "Sn": "6 O (2 at 2.04 and 4 at 2.06 Å) [SnO₆ octahedron, angles 87 to 93°]", "O1": "1 Cr at 1.68 Å and 1 Sn at 2.04 Å (Cr–O–Sn 143°)", "O2": "1 Cr at 1.60 Å and 3 Tl (1 at 2.97 and 2 at 3.31 Å)", "O3": "1 Cr at 1.70 Å, 1 Sn at 2.06 Å (Cr–O–Sn 135°) and 1 Tl at 2.86 Å"}, "shortest_distances_of_other_pairs_Å": {"Cr–Sn": 3.47, "Tl–Cr": 3.73, "Tl–Sn": 3.98}, "lowest_mixture_of_other_formulas": [{"formula": "TlCr3O8", "space_group": "C2/m", "share_of_atoms": 0.5, "formation_energy_eV_per_atom": -1.77, "structure_is_from": "the Materials Project"}, {"formula": "SnO2", "space_group": "P4_2/mnm", "share_of_atoms": 0.25, "formation_energy_eV_per_atom": -1.968, "structure_is_from": "the Materials Project"}, {"formula": "TlCrO4", "space_group": "Pnma", "share_of_atoms": 0.25, "formation_energy_eV_per_atom": -1.44, "structure_is_from": "the Materials Project"}], "energy_above_that_mixture_meV_per_atom": 91}, "notes_on_the_results": {"notes": ["Through its 10 O, Tl shares edges with 6 Tl, 4 Cr and 2 Sn, and corners with 2 Cr. Through its 4 O, Cr shares edges with 2 Tl, and corners with 1 Tl and 3 Sn. Through its 6 O, Sn shares edges with 2 Tl, and corners with 6 Cr.", "The magnetic order is undecided, since the lowest states are too close to rank with confidence.", "Occupations of the d shells' natural orbitals, out of 1 for each spin, with U = 1 eV on Cr: Cr, majority 0.71, 0.45, 0.43 × 2, 0.40 and minority 0.41, 0.40, 0.39, 0.37, 0.31.", "The electrons with a U may settle in several states, and this is the lowest that a search found in this cell.", "Its Fermi level lies about 0.5 eV above a gap of about 1.8 eV, with 1 electron between them for every 12 atoms.", "The crystal comes out as a metal with its U, which suits insulators: a U favours moments, and an order of charges or orbitals that would open a gap can be missed."]}, "run_times": {"relaxation_and_ground_state": ["The learned potential PET-OMat, first guess at the structure, which DFT may not use (12 atoms): 8 s on 4 vCPUs (AMD EPYC).", "Our DFT code, r²SCAN+U single point, 5 runs (12 atoms): from 11 s (30 k-points, spin-polarised, light settings) to 20 s (48 k-points, spin-polarised) on 4 vCPUs (Intel Xeon), summing to 80 s.", "Our DFT code, r²SCAN+U single point, 23 runs (spin-polarised, light settings): from 8 s (12 atoms, 160 k-points) to 43 s (48 atoms, 48 k-points) on 16 vCPUs (Intel Xeon), summing to 7.0 min.", "Our DFT code, r²SCAN+U search for the lowest filling of the orbitals, 2 runs (12 atoms, 18 k-points, spin-polarised, light settings): 12 s to 1.9 min each on 4 vCPUs (Intel Xeon).", "Our DFT code, r²SCAN+U relaxation, 6 runs (spin-polarised): from 32 s (12 atoms, 576 k-points, 2 steps) to 10 min (48 atoms, 56 k-points, 7 steps) on 16 vCPUs (Intel Xeon), summing to 19 min.", "Our DFT code, r²SCAN+U single point with band energies, 3 runs (12 atoms, 576 k-points, spin-polarised): from 32 s (bands at 15 k-points) to 67 s (bands at 327 k-points) on 16 vCPUs (Intel Xeon), summing to 2.4 min.", "Our DFT code, r²SCAN+U single point with density of states (12 atoms, 108 k-points, 864-point k-mesh for the density of states, spin-polarised): 17 s on 16 vCPUs (Intel Xeon).", "Our DFT code, r²SCAN+U+SOC single point with density of states (12 atoms, 108 k-points, 864-point k-mesh for the density of states): 2.0 min on 16 vCPUs (Intel Xeon).", "Together these used 8.4 vCPU-hours."]}}